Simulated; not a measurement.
{"formula": "LaCuIn", "space_group": "P-62m", "property": "shifts of the vibrations at Γ with pressure", "method": {"name": "harmonic modes at Γ, from force constants by perturbation theory in r²SCAN, in cells with 2% less and more volume, with the shape and atoms relaxed", "program": "The DFT code, with our own scripts for the modes and their slopes", "known_error": "In our only test on a metal, Sb, the slope was nearly twice the measured one, while in 14 insulators without moments, half of 62 measured slopes, all under 10 cm⁻¹ per GPa, were met within 0.4."}, "notes": ["A Grüneisen parameter is −d ln ν/d ln V, and a slope is that times the frequency over the bulk modulus, both at zero pressure and 0 K.", "In our tests, two codes' Grüneisen parameters differed by up to 0.15 for lines above 170 cm⁻¹, and mostly by up to 0.4 for those from 90 to 150, and none under 90 was compared. For a line near 90 cm⁻¹ that pressure softens fast, they were −5.9 and −4.4.", "In our tests on 20 non-magnetic metals in r²SCAN, 1.5 times the k-points along each axis changed the highest line's Grüneisen parameter by 3% or less in 18, and by 10 and 14% in the other two.", "The k-points can move a metal's low modes far: in our tests a denser mesh raised one by half in one metal, and made a large imaginary one real in another."], "caution": "Some of these results are doubtful; see the notes after them.", "values": {"highest_mode_slope_cm-1_per_GPa": 4.7, "highest_mode_gruneisen_parameter": 1.9, "least_gruneisen_parameter_of_modes_from_50_cm-1": 1.0, "modes": [{"frequency_cm-1": 77, "symmetry": "E′", "allowed_in": "Raman and infrared", "gruneisen_parameter": 1.5, "slope_cm-1_per_GPa": 1.8, "kinetic_energy_and_motion": "La 56%, Cu 27%, In 17%"}, {"frequency_cm-1": 77, "symmetry": "A2′", "allowed_in": "neither Raman nor infrared", "gruneisen_parameter": 1.0, "slope_cm-1_per_GPa": 1.2, "kinetic_energy_and_motion": "In 72%, La 28%"}, {"frequency_cm-1": 78, "symmetry": "E″", "allowed_in": "Raman", "gruneisen_parameter": 2.1, "slope_cm-1_per_GPa": 2.5, "kinetic_energy_and_motion": "La 93%"}, {"frequency_cm-1": 85, "symmetry": "A1′", "allowed_in": "Raman", "gruneisen_parameter": 1.7, "slope_cm-1_per_GPa": 2.2, "kinetic_energy_and_motion": "La 82%, In 18%"}, {"frequency_cm-1": 99, "symmetry": "A2″", "allowed_in": "infrared", "gruneisen_parameter": 1.6, "slope_cm-1_per_GPa": 2.4, "kinetic_energy_and_motion": "Cu 55%, In 34%"}, {"frequency_cm-1": 101, "symmetry": "E′", "allowed_in": "Raman and infrared", "gruneisen_parameter": 1.4, "slope_cm-1_per_GPa": 2.1, "kinetic_energy_and_motion": "In 58%, Cu 37%"}, {"frequency_cm-1": 102, "symmetry": "E″", "allowed_in": "Raman", "gruneisen_parameter": 1.9, "slope_cm-1_per_GPa": 2.9, "kinetic_energy_and_motion": "In 93%"}, {"frequency_cm-1": 106, "symmetry": "A1″", "allowed_in": "neither Raman nor infrared", "gruneisen_parameter": 1.0, "slope_cm-1_per_GPa": 1.6, "kinetic_energy_and_motion": "Cu 100%"}, {"frequency_cm-1": 115, "symmetry": "E′", "allowed_in": "Raman and infrared", "gruneisen_parameter": 2.1, "slope_cm-1_per_GPa": 3.7, "kinetic_energy_and_motion": "Cu 76%, La 21%"}, {"frequency_cm-1": 116, "symmetry": "E′", "allowed_in": "Raman and infrared", "gruneisen_parameter": 1.9, "slope_cm-1_per_GPa": 3.4, "kinetic_energy_and_motion": "Cu 75%, La 18%"}, {"frequency_cm-1": 120, "symmetry": "A2″", "allowed_in": "infrared", "gruneisen_parameter": 2.2, "slope_cm-1_per_GPa": 4.0, "kinetic_energy_and_motion": "Cu 53%, La 43%"}, {"frequency_cm-1": 127, "symmetry": "E′", "allowed_in": "Raman and infrared", "gruneisen_parameter": 2.2, "slope_cm-1_per_GPa": 4.3, "kinetic_energy_and_motion": "Cu 57%, In 42%"}, {"frequency_cm-1": 133, "symmetry": "E′", "allowed_in": "Raman and infrared", "gruneisen_parameter": 1.9, "slope_cm-1_per_GPa": 3.8, "kinetic_energy_and_motion": "La 54%, In 38%"}, {"frequency_cm-1": 139, "symmetry": "A1′", "allowed_in": "Raman", "gruneisen_parameter": 2.3, "slope_cm-1_per_GPa": 4.9, "kinetic_energy_and_motion": "In 82%, La 18%"}, {"frequency_cm-1": 139, "symmetry": "A2′", "allowed_in": "neither Raman nor infrared", "gruneisen_parameter": 1.2, "slope_cm-1_per_GPa": 2.7, "kinetic_energy_and_motion": "La 72%, In 28%"}, {"frequency_cm-1": 164, "symmetry": "A2″", "allowed_in": "infrared", "gruneisen_parameter": 1.9, "slope_cm-1_per_GPa": 4.7, "kinetic_energy_and_motion": "Cu 72%, In 26%"}], "bulk_modulus_GPa": 66, "percent_change_of_axes_for_1_percent_of_volume": {"a": 0.42, "c": 0.15}}, "structure": {"cell": {"a": 7.578, "c": 4.257}, "sites": [["La", "3f", 0.4182, 0, 0], ["Cu", "1a", 0, 0, 0], ["Cu", "2d", "1/3", "2/3", 0.5], ["In", "3g", 0.7598, 0, 0.5]], "relaxed_in": "r²SCAN", "starting_structure": "a calculated one from the Open Quantum Materials Database"}, "ground_state": {"method": "r²SCAN", "program": "dft", "energy_above_hull_meV_per_atom": 2, "magnetic_order": "none"}, "notes_on_the_results": {"notes": ["If it's really a metal, free electrons largely hide the infrared lines.", "A separate calculation of its harmonic spectrum, by frozen waves, found no imaginary mode at its own wavevectors."]}, "run_times": {"this_property": ["r²SCAN relaxation in a fixed cell, 7 runs (9 atoms, 588 k-points): from 12 s (1 step) to 20 s (3 steps) on 16 vCPUs (AMD EPYC), summing to 1.9 min.", "r²SCAN DFPT Γ-point phonons with their ground state, 3 runs (9 atoms, 588 k-points): 17 to 22 min each on 16 vCPUs, summing to 59 min.", "Together these used 16 vCPU-hours."]}}